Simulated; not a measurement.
{"guest": "Ga", "face": "Al(111)", "about": "Ga in place of Al, from the face inwards. That bears on whether it gathers at the face of a growing film of Al, or is buried in it.", "method": "Plane-wave PAW DFT in VASP 6.6.1, with its usual datasets at 450 eV. rev-vdW-DF2 made the structures, from the proposals of the learned potential PET-MAD. RPBE, BEEF-vdW and r²SCAN+rVV10 are single points on those, with all lengths scaled to each one's own lattice. The face is an ideal one, in a small cell with no other defect, and energies are electronic unless they say otherwise. The slab is Al42, 11.7 Å thick with its lowest 14 atoms held, in a cell of 0.49 nm² by 25.2 Å. Its k-mesh is 3×3 for structures and 7×7 for energies, which are extrapolated from a Gaussian smearing of 0.2 eV, and have a dipole correction. The slab's runs have no spin, and each state was tested for a magnet from one start in rev-vdW-DF2. Against rev-vdW-DF2's, lengths are +0.6% in RPBE, -0.4% in BEEF-vdW, -1.3% in r²SCAN+rVV10. The guest is counted from GaH3 less 3/2 H2, in the gas, and the atom that it replaces from solid Al.", "search": "One Al atom was replaced in each of 3 of its planes. At each site, PET-MAD relaxed 32 starts up to 1.5 Å off the site, and DFT the lowest one or two that stayed within 2.4 Å of it and left the other atoms on theirs. Any structure in which whole planes of the film had slid was set aside, even if lower, since these values are for the unfaulted film. The guest may be lower between the atoms, on top of the face, or where a neighbour has filled the site, none of which is sought here, and nor is any barrier.", "known_errors": ["Our check against measurements, mostly quoted ones, had only lone atoms in pure metals, with no halogen and only two on a lattice site. It added the interstitials' zero-point energies. For the deepest H's energy against the enthalpy of solution in the bulk, in 14 cases (H), rev-vdW-DF2 was off by a mean 0.11 eV (24% of their mean size), and by 21% in the changes between them, which met our mark. The first figure is 42% in RPBE, 52% in BEEF-vdW and 23% in r²SCAN+rVV10. For the face's state against the deepest, beside the enthalpy of segregation, in 15 cases (C, S, Si and H), rev-vdW-DF2 was off by a mean 0.29 eV (23% of their mean size), and by 56% in the changes between them, which missed our mark. The first figure is 25% in RPBE, 25% in BEEF-vdW and 30% in r²SCAN+rVV10. Those on a lattice site were off by 0.70 eV (50%) and 0.75 eV (79%), against measurements that we had marked beforehand as weak.", "In random samples, the differences between a case's states and tops moved by a mean 0.01 eV (1% of their mean size) and at most 0.10 eV, in 174 cases, with two more k-points each way in rev-vdW-DF2. Lone atoms' formation energies then moved by a mean 0.01 eV (1% of their mean size) and at most 0.14 eV, in 171 cases. The Bader charges' grid wasn't tested.", "Our DFT code, a second code with its own datasets, differed on the energies between states and tops by a mean 0.02 eV (1% of their mean size) and at most 0.14 eV, in 122 cases, and in r²SCAN+rVV10 by a mean 0.02 eV (1% of their mean size) and at most 0.15 eV, in 122 cases. It didn't repeat the formation energies.", "On lattice sites, a larger slab moved those differences in rev-vdW-DF2 by a mean 0.11 eV (13% of their mean size) and at most 0.53 eV, in 18 cases, and the formation energies by a mean 0.09 eV (5% of their mean size) and at most 0.59 eV, in 20 cases.", "Between the atoms, a larger slab moved those differences in rev-vdW-DF2 by a mean 0.08 eV (4% of their mean size) and at most 0.37 eV, in 9 cases, and the formation energies by a mean 0.05 eV (4% of their mean size) and at most 0.20 eV, in 9 cases.", "With three times the starts, on the same potential, 1 of 119 states and 1 of 15 tops were new or over 0.05 eV lower."], "sites": [{"site_under_the_outermost_atoms_Å": 0.0, "the_guest_lies": "in the site", "formation_energy_eV": {"rev-vdW-DF2": -1.61, "RPBE": -1.31, "BEEF-vdW": -1.5, "r²SCAN+rVV10": -1.59, "range": "0.30 eV, 20% of their mean size", "signs": "agree"}, "energy_over_that_at_4.7_Å_eV": {"rev-vdW-DF2": -0.22, "RPBE": -0.26, "BEEF-vdW": -0.31, "r²SCAN+rVV10": -0.21, "range": "0.10 eV, 40% of their mean size", "signs": "agree"}, "in_rev-vdW-DF2": {"move_off_the_site_Å": 0.13, "height_over_the_clean_face's_outermost_atoms_Å": 0.13, "nearest_neighbours_Å": {"Al": [2.86, 2.86, 2.86, 2.87, 2.87, 2.87, 3.0, 3.0, 3.0]}, "bader_charge_e": -0.45, "largest_move_of_a_film_atom_Å": 0.02, "it_and_its_neighbours_Å": "Ga 0.00 0.00 0.13; Al 2.70 0.94 -0.02; Al -0.53 -2.81 -0.02; Al -2.17 1.86 -0.02; Al 0.54 2.82 -0.02; Al 2.17 -1.88 -0.02; Al -2.71 -0.94 -0.02; Al 1.07 1.24 -2.39; Al -1.61 0.30 -2.39; Al 0.54 -1.55 -2.39"}}, {"site_under_the_outermost_atoms_Å": 2.4, "the_guest_lies": "in the site", "formation_energy_eV": {"rev-vdW-DF2": -1.42, "RPBE": -1.07, "BEEF-vdW": -1.22, "r²SCAN+rVV10": -1.39, "range": "0.35 eV, 27% of their mean size", "signs": "agree"}, "energy_over_that_at_4.7_Å_eV": {"rev-vdW-DF2": -0.03, "RPBE": -0.02, "BEEF-vdW": -0.03, "r²SCAN+rVV10": -0.02, "range": "0.01 eV, of values near zero", "signs": "too near zero to tell"}, "in_rev-vdW-DF2": {"move_off_the_site_Å": 0.01, "height_over_the_clean_face's_outermost_atoms_Å": -2.39, "nearest_neighbours_Å": {"Al": [2.85, 2.85, 2.85, 2.87, 2.87, 2.87, 2.87, 2.87, 2.87, 2.91, 2.91, 2.91]}, "bader_charge_e": -0.69, "largest_move_of_a_film_atom_Å": 0.03, "it_and_its_neighbours_Å": "Ga 0.00 0.00 -2.39; Al 0.54 -1.56 -4.71; Al -1.63 0.31 -4.71; Al 1.08 1.25 -4.71; Al 2.71 0.94 -2.39; Al -0.54 -2.82 -2.39; Al 2.17 -1.87 -2.38; Al -2.17 1.88 -2.39; Al 0.53 2.82 -2.38; Al -2.71 -0.95 -2.38; Al 1.63 -0.31 0.00; Al -0.55 1.56 0.00; Al -1.08 -1.26 0.00"}}, {"site_under_the_outermost_atoms_Å": 4.7, "the_guest_lies": "in the site", "formation_energy_eV": {"rev-vdW-DF2": -1.39, "RPBE": -1.05, "BEEF-vdW": -1.19, "r²SCAN+rVV10": -1.37, "range": "0.34 eV, 27% of their mean size", "signs": "agree"}, "in_rev-vdW-DF2": {"move_off_the_site_Å": 0.02, "height_over_the_clean_face's_outermost_atoms_Å": -4.68, "nearest_neighbours_Å": {"Al": [2.84, 2.84, 2.84, 2.86, 2.86, 2.86, 2.87, 2.87, 2.87, 2.94, 2.94, 2.94]}, "bader_charge_e": -0.68, "largest_move_of_a_film_atom_Å": 0.02, "it_and_its_neighbours_Å": "Ga 0.00 0.00 -4.68; Al -0.55 1.57 -2.38; Al -1.09 -1.26 -2.38; Al 1.64 -0.31 -2.38; Al 2.17 -1.87 -4.70; Al 0.54 2.81 -4.70; Al -2.71 -0.94 -4.70; Al -0.54 -2.81 -4.71; Al 2.71 0.94 -4.71; Al -2.17 1.88 -4.71; Al 1.08 1.25 -7.10; Al 0.54 -1.56 -7.10; Al -1.62 0.31 -7.10"}}], "run_times": ["rev-vdW-DF2 single points on a crystal at several volumes in VASP (1 atoms): 364 s on 16 vCPUs (AMD EPYC).", "RPBE single points on a crystal at several volumes in VASP (1 atoms): 19 s on 16 vCPUs (AMD EPYC).", "BEEF-vdW single points on a crystal at several volumes in VASP (1 atoms): 347 s on 16 vCPUs (AMD EPYC).", "r²SCAN+rVV10 single points on a crystal at several volumes in VASP (1 atoms): 100 s on 16 vCPUs (AMD EPYC).", "a search with the learned potential PET-MAD, 4 runs (42 atoms): 39 to 63 s each on 16 vCPUs (AMD EPYC, Intel Xeon).", "rev-vdW-DF2 relaxation of a slab in VASP, with the learned potential PET-MAD choosing the steps, 5 runs (42 atoms): 223 to 358 s each on 16 vCPUs (AMD EPYC).", "rev-vdW-DF2 single point on a slab in VASP, with Bader's charges by critic2, 4 runs (42 atoms): 240 to 492 s each on 16 vCPUs (AMD EPYC).", "RPBE, BEEF-vdW and r²SCAN+rVV10 single points on a slab in VASP, 4 runs (42 atoms): 1,301 to 2,044 s each on 16 vCPUs (AMD EPYC, Intel Xeon).", "rev-vdW-DF2 test for spin in VASP, 4 runs (42 atoms): 148 to 497 s each on 16 vCPUs (AMD EPYC).", "rev-vdW-DF2 relaxation of a molecule, and its single points in four functionals, in VASP, 2 runs (2 to 4 atoms): 132 to 321 s each on 16 vCPUs (AMD EPYC)."]}